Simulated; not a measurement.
{"formula": "AcRhH6", "space_group": "R-3m", "property": "relaxed structure and formation energy", "method": {"name": "r²SCAN", "program": "dft", "known_error": "On compounds other than oxides and halides in our tests, it missed measured formation enthalpies by 0.06 eV per atom and volumes by 1.6% on average."}, "notes": ["A learned potential took the relaxation's first steps, and DFT finished it. No distortion of lower symmetry was looked for, except any that an order of spins or orbitals brings, so the crystal may be unstable against one.", "The values with spin–orbit coupling rest on a further run, with no atom moved. All the others leave it out.", "The hull is built from a list of measured and predicted phases of these elements, in the same method. Most of those were relaxed by a learned potential and then loosely by DFT, which in a few left the potential's cell as it was.", "In our tests the cohesive energies of 22 transition metals missed by 0.4 eV per atom on average, and a compound carries its elements' errors in proportion.", "The formation energy leaves out zero-point energy, which matters with so much hydrogen.", "The formation energy is relative to fcc Ac, fcc Rh and H₂ molecules.", "Our list of phases has no other structure of this formula, so none was compared.", "Actinium has no stable isotope, so this crystal is radioactive.", "The gap in r²SCAN is typically 20 to 30% too narrow, by our tests."], "structure": {"cell": {"a": 4.805, "c": 12.141}, "sites": [["Ac", "3a", 0, 0, 0], ["Rh", "3b", 0, 0, 0.5], ["H", "18h", 0.1678, 0.8322, 0.2403]], "relaxed_in": "r²SCAN", "before_relaxation": {"source": "a calculated one from the Alexandria database", "space_group": "R-3m", "cell": {"a": 4.778, "c": 12.031}, "sites": [["Ac", "3a", 0, 0, 0], ["Rh", "3b", 0, 0, 0.5], ["H", "18h", 0.1644, 0.8356, 0.2411]]}}, "values": {"formation_energy_eV_per_atom": -0.571, "energy_above_hull_meV_per_atom": 0, "cohesive_energy_eV_per_atom": 3.44, "band_gap_eV": 2.69, "gap_is_direct": false, "least_direct_gap_eV": 2.83, "density_g_per_cm3": 6.89, "volume_Å3_per_atom": 10.12, "magnetic_order": "none", "formation_energy_with_spin_orbit_eV_per_atom": -0.569, "band_gap_with_spin_orbit_eV": 2.62, "least_direct_gap_with_spin_orbit_eV": 2.79, "dimensions_of_bonding": 3, "is_polar": false, "nearest_neighbours_Å": {"Rh–H": 1.64, "Ac–H": 2.66}, "neighbours": {"Ac": "12 H at 2.66 Å and 6 Rh at 3.43 Å", "Rh": "6 H at 1.64 Å and 6 Ac at 3.43 Å [RhH₆ octahedron, angles 87 to 93°]", "H": "1 Rh at 1.64 Å and 2 Ac at 2.66 Å"}, "lowest_mixture_of_other_formulas": [{"formula": "AcRhH5", "space_group": "Immm", "share_of_atoms": 0.875, "formation_energy_eV_per_atom": -0.57, "structure_is_from": "Alexandria"}, {"formula": "H2", "share_of_atoms": 0.125}], "energy_above_that_mixture_meV_per_atom": -72}, "notes_on_the_results": {"notes": ["Through its 12 H, Ac shares edges with 6 Ac and 6 Rh. Through its 6 H, Rh shares edges with 6 Ac.", "The relaxed crystal is itself among the listed phases, one from Alexandria.", "No moments survive from a start with parallel spins.", "The band gap is indirect, from Γ to the zone-boundary point k = (0, 0.5, 1). The least direct gap lies at the zone-boundary point k = (0, 0.5, 1). Here k is in the reciprocal axes of the conventional cell."]}, "run_times": {"relaxation_and_ground_state": ["The learned potential PET-MAD, first guess at the structure, which DFT may not use (8 atoms): 13 s on 4 vCPUs (AMD EPYC).", "r²SCAN single point, 3 runs (8 atoms): from 2 s (4×4×4 k-mesh) to 10 s (5×5×5 k-mesh, spin-polarised) on 4 vCPUs (AMD EPYC), summing to 20 s.", "r²SCAN relaxation (8 atoms, 5×5×5 k-mesh, 7 steps): 11 s on 4 vCPUs (AMD EPYC).", "r²SCAN single point with band energies, 3 runs (8 atoms, 5×5×5 k-mesh): from 4 s (bands at 11 k-points) to 5 s (bands at 20 k-points) on 4 vCPUs (AMD EPYC), summing to 14 s.", "r²SCAN+SOC single point with band energies (8 atoms, 4×4×4 k-mesh, bands at 8 k-points): 10 s on 4 vCPUs (AMD EPYC).", "Together these used 4.5 vCPU-minutes."]}}